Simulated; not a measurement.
{"series": "Films of MgNi2Sn (space group Fm-3m) with diffuse faces", "what_changes": "the face and the current's direction", "about": "These values are gathered from the members' own records, and the series may have further members that aren't given here. A pair of members is compared in the methods that have both. The methods disagree on it if two put it in opposite orders, each by more than any stated margin, and it's otherwise too close to tell if one is within that margin. Signs are counted likewise. A percentage is null where the mean size is within the margin. Agreement between methods doesn't show that they're right.", "quantities": [{"quantity": "the resistivity at 10 nm and 295 K, in µΩ cm", "methods_and_checks": ["Plane-wave PAW DFT, on perfect crystals, each at its functional's own 0 K lattice. Each film or square line is a flawless single crystal at 295 K, with the bulk's bands, and with walls that are assumed to scatter every electron diffusely. Grain boundaries, liners, surface states and confinement are left out, so the narrowest widths only show that model's limit. It's solved in the relaxation-time approximation, in which each state takes the transport time of the nearest patch of the Fermi surface in the bulk's full Boltzmann solution for scattering by phonons. A mean is over 192 evenly spread orientations, as for long grains in series. This model passed its lab check on elemental metals' films. With diffuse faces the main method differed from 16 measured rises in resistivity of thin single-crystal films, of 6 elemental metals and nearly all from one laboratory, by 39% on average (12 too low), where our limit for passing is 50%, and gave about half of the one magnet's. It differed from 12 less certain values by a factor of 1.5 on average. An earlier study of this model missed a stricter limit on more films. Lines are unchecked. No compound has a firm check. The indices count a conventional cell whose a, b and c are 6.11, 6.11 and 6.11 Å."], "members": [{"member": "(001), with the current along [110]", "r²SCAN": 14.6, "PBEsol": 14.1, "RPBE": 16.1, "r²SCAN with spin–orbit coupling": 14.7}, {"member": "(001), with the current at right angles to [110]", "r²SCAN": 14.6, "PBEsol": 14.1, "RPBE": 16.1, "r²SCAN with spin–orbit coupling": 14.7}, {"member": "(110), with the current along [1-10]", "r²SCAN": 12.0, "PBEsol": 11.5, "RPBE": 13.2, "r²SCAN with spin–orbit coupling": 12.2}, {"member": "(110), with the current at right angles to [1-10]", "r²SCAN": 13.1, "PBEsol": 12.6, "RPBE": 14.5, "r²SCAN with spin–orbit coupling": 13.3}, {"member": "(111), with the current along [10-1]", "r²SCAN": 13.1, "PBEsol": 12.6, "RPBE": 14.4, "r²SCAN with spin–orbit coupling": 13.3}, {"member": "(111), with the current at right angles to [10-1]", "r²SCAN": 13.1, "PBEsol": 12.6, "RPBE": 14.4, "r²SCAN with spin–orbit coupling": 13.3}], "agreement": {"margin": 0.1, "all methods": {"on_each_member's_sign": {"agree": 6, "disagree": 0}, "on_each_pair's_order": {"agree": 11, "disagree": 0, "too_close_to_tell": 4}}, "PBEsol against r²SCAN": {"on_each_member's_sign": {"agree": 6, "disagree": 0}, "on_each_pair's_order": {"agree": 11, "disagree": 0, "too_close_to_tell": 4}, "mean_difference": -0.5, "mean_absolute_difference_as_percent_of_the_mean_size": 3.7, "mean_absolute_difference_in_changes_between_members_as_percent_of_their_mean_size": 0.0}, "RPBE against r²SCAN": {"on_each_member's_sign": {"agree": 6, "disagree": 0}, "on_each_pair's_order": {"agree": 11, "disagree": 0, "too_close_to_tell": 4}, "mean_difference": 1.37, "mean_absolute_difference_as_percent_of_the_mean_size": 10.2, "mean_absolute_difference_in_changes_between_members_as_percent_of_their_mean_size": 12.6}, "r²SCAN with spin–orbit coupling against r²SCAN": {"on_each_member's_sign": {"agree": 6, "disagree": 0}, "on_each_pair's_order": {"agree": 11, "disagree": 0, "too_close_to_tell": 4}, "mean_difference": 0.167, "mean_absolute_difference_as_percent_of_the_mean_size": 1.2, "mean_absolute_difference_in_changes_between_members_as_percent_of_their_mean_size": 4.6}}}]}